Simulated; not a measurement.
{"formula": "RbRhSe2", "space_group": "R-3m", "property": "relaxed structure and formation energy", "method": {"name": "r²SCAN", "program": "dft", "known_error": "On compounds other than oxides and halides in our tests, it missed measured formation enthalpies by 0.06 eV per atom and volumes by 1.6% on average. Its competing phases and elements may have used any of our builds. Put on one zero, their energies agreed within 0.13 meV per atom in nine of ten, but about one magnetic run in fifty ended in another state."}, "notes": ["A learned potential took the relaxation's first steps, and DFT finished it. No distortion of lower symmetry was looked for, except any that an order of spins or orbitals brings, so the crystal may be unstable against one.", "The hull is built from a list of measured and predicted phases of these elements, in the same method. Most of those were relaxed by a learned potential and then loosely by DFT, which in a few left the potential's cell as it was.", "In our tests the cohesive energies of 22 transition metals missed by 0.4 eV per atom on average, and a compound carries its elements' errors in proportion.", "The formation energy is relative to bcc Rb, fcc Rh and trigonal Se.", "Our list of phases has no other structure of this formula, so none was compared."], "values": {"formation_energy_eV_per_atom": -0.841, "energy_above_hull_meV_per_atom": 0, "cohesive_energy_eV_per_atom": 3.65, "band_gap_eV": 1.04, "gap_is_direct": false, "least_direct_gap_eV": 1.23, "density_g_per_cm3": 5.97, "volume_Å3_per_atom": 24.09, "magnetic_order": "none", "dimensions_of_bonding": 3, "is_polar": false, "nearest_neighbours_Å": {"Rh–Se": 2.54, "Rb–Se": 3.36}, "neighbours": {"Rb": "6 Se at 3.36 Å", "Rh": "6 Se at 2.54 Å [RhSe₆ octahedron, angles 80 to 100°]", "Se": "3 Rh at 2.54 Å and 3 Rb at 3.36 Å"}, "shortest_distances_of_other_pairs_Å": {"Rb–Rb": 3.88, "Rh–Rh": 3.88}, "lowest_mixture_of_other_formulas": [{"formula": "RbRh3Se5", "space_group": "C2/m", "share_of_atoms": 0.75, "formation_energy_eV_per_atom": -0.669, "structure_is_by_analogy": true}, {"formula": "Rb2Se", "space_group": "Fm-3m", "share_of_atoms": 0.25, "formation_energy_eV_per_atom": -1.261, "structure_is_from": "the Materials Project"}], "energy_above_that_mixture_meV_per_atom": -24}, "structure": {"cell": {"a": 3.879, "c": 22.185}, "sites": [["Rb", "3a", 0, 0, 0], ["Rh", "3b", 0, 0, 0.5], ["Se", "6c", 0, 0, 0.2207]], "relaxed_in": "r²SCAN", "before_relaxation": {"source": "a calculated one, made by putting other elements into a structure from the Materials Project or the Crystallography Open Database and relaxing it with the learned potential PET-OMat", "space_group": "R-3m", "cell": {"a": 3.925, "c": 22.164}, "sites": [["Rb", "3a", 0, 0, 0], ["Rh", "3b", 0, 0, 0.5], ["Se", "6c", 0, 0, 0.2198]]}}, "notes_on_the_results": {"notes": ["Through its 6 Se, Rh shares edges with 6 Rh. That count leaves out Rb.", "The relaxed crystal is itself among the listed phases, one from Alexandria.", "No moments survive from a start with parallel spins.", "The band gap is indirect, from a point near k = (0.14, 0, 1.17) to a point near k = (0.25, 0, 0.79). At their nearest, the two edges' k-points lie 0.24 Å⁻¹ apart. The least direct gap lies at a point near k = (0.23, 0, 0.81). Here k is in the reciprocal axes of the conventional cell.", "At its size, the gap in r²SCAN is typically 20 to 40% too narrow, by our tests, and can be under half the real one."]}, "run_times": {"relaxation_and_ground_state": ["r²SCAN single point, 2 runs (4 atoms): 9 s (108 k-points, spin-polarised) and 10 s (400 k-points) on 4 vCPUs (Intel Xeon).", "r²SCAN relaxation (4 atoms, 108 k-points, 5 steps): 8 s on 4 vCPUs (Intel Xeon).", "r²SCAN single point with band energies, 4 runs (4 atoms, 100 k-points): from 6 s (bands at 25 k-points) to 9 s (bands at 82 k-points) on 4 vCPUs (Intel Xeon), summing to 29 s.", "Together these used 3.7 vCPU-minutes."]}}